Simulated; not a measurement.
{"formula": "YMg2Pd4Sn", "space_group": "R-3m", "property": "plasma frequency and Fermi velocity", "method": {"name": "r²SCAN", "program": "The DFT code and BoltzTraP2 26.3.1", "known_error": "In our tests on 28 metals, its plasma frequencies missed the measured ones by 13% in the median and were mostly too high, most of all in the magnets Fe and FeSn, at 1.7 and 2.6 times the measured."}, "notes": ["BoltzTraP2 interpolated the bands from 1030 irreducible k-points. The sums over the Fermi surface are at 300 K, without spin–orbit coupling. The plasma frequency is Drude's, unscreened. All electrons are taken to have one mean free path λ, which isn't calculated. Correlations that make electrons heavier are left out."], "values": {"plasma_frequency_eV": 4.62, "rms_fermi_velocity_1e5_m_per_s": 7.45, "resistivity_times_mean_free_path_1e-16_ohm_m2": 17.9, "lowest_plasma_frequency_eV": 3.68, "highest_plasma_frequency_eV": 5.02, "resistivity_times_mean_free_path_along_best_axis_1e-16_ohm_m2": 15.5, "resistivity_times_mean_free_path_along_worst_axis_1e-16_ohm_m2": 25.9}, "structure": {"cell": {"a": 4.672, "c": 22.532}, "sites": [["Y", "3a", 0, 0, 0], ["Mg", "6c", 0, 0, 0.2485], ["Pd", "6c", 0, 0, 0.1277], ["Pd", "6c", 0, 0, 0.3799], ["Sn", "3b", 0, 0, 0.5]], "relaxed_in": "r²SCAN", "starting_structure": "a calculated one from the Alexandria database"}, "ground_state": {"method": "r²SCAN", "program": "dft", "energy_above_hull_meV_per_atom": 88, "magnetic_order": "none"}, "notes_on_the_results": {"notes": ["The plasma frequency is 5.02 eV in the ab plane and 3.68 along c, with a root mean square of 4.62. On their own k-mesh, these sums have 0.26 states per eV and atom at the Fermi level.", "The resistivity times λ is 15.5 × 10⁻¹⁶ Ω m² in the ab plane and 25.9 along c, with a harmonic mean of 17.9."]}, "run_times": {"this_property": ["r²SCAN single point with band energies, 2 runs (8 atoms, 338 k-points): 18 s (bands at 58 k-points) and 26 s (bands at 144 k-points) on 4 vCPUs (AMD EPYC).", "r²SCAN single point with band energies, 5 runs (8 atoms, 338 k-points): from 12 s (bands at 320 k-points) to 19 s (bands at 1,030 k-points) on 16 vCPUs (AMD EPYC), summing to 77 s.", "BoltzTraP2, band interpolation and Boltzmann transport, 4 runs (8 atoms): from 7 s (4 bands, 58 irreducible k-points) to 10 s (5 bands, 1,030 irreducible k-points) on 4 vCPUs (AMD EPYC), summing to 33 s.", "Together these used 26 vCPU-minutes."]}}